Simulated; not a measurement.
{"formula": "CaY3Ir", "space_group": "P2_1/m", "property": "relaxed structure and formation energy", "method": {"name": "r²SCAN", "program": "dft", "known_error": "On alloys and other crystals with few anions or none in our tests, it missed measured formation enthalpies by 0.05 eV per atom and volumes by 1.5% on average. Its competing phases and elements may have used any of our builds. Put on one zero, their energies agreed within 0.13 meV per atom in nine of ten, but about one magnetic run in fifty ended in another state."}, "notes": ["A learned potential took the relaxation's first steps, and DFT finished it. No distortion of lower symmetry was looked for, except any that an order of spins or orbitals brings, so the crystal may be unstable against one.", "The values with spin–orbit coupling rest on a further run, with no atom moved and the spins started along c. All the others leave it out.", "The hull is built from a list of measured and predicted phases of these elements, in the same method. Most of those were relaxed by a learned potential and then loosely by DFT, which in a few left the potential's cell as it was.", "In our tests the cohesive energies of 22 transition metals missed by 0.4 eV per atom on average, and a compound carries its elements' errors in proportion.", "The states at the Fermi level are averaged over about 0.1 eV.", "A label such as Y1 counts that element's sites, in the structure's order.", "The formation energy is relative to fcc Ca, hcp Y (ferromagnetic in r²SCAN, unlike the real metal; the moments lower that metal by about 40 meV per Y atom) and fcc Ir.", "Our list of phases has no other structure of this formula, so none was compared."], "caution": "Some of these results are doubtful; see the notes after them.", "values": {"formation_energy_eV_per_atom": -0.431, "energy_above_hull_meV_per_atom": 48, "cohesive_energy_eV_per_atom": 4.75, "band_gap_eV": 0.0, "states_at_fermi_level_per_eV_per_atom": 0.86, "unenhanced_sommerfeld_coefficient_mJ_per_K2_per_mol_of_atoms": 2.03, "density_g_per_cm3": 5.43, "volume_Å3_per_atom": 30.52, "magnetic_order": "ferromagnetic", "kind_of_order_is_decided_in_this_method": false, "net_moment_μB_per_formula_unit": 0.61, "formation_energy_with_spin_orbit_eV_per_atom": -0.424, "band_gap_with_spin_orbit_eV": 0.0, "states_at_fermi_level_with_spin_orbit_per_eV_per_atom": 0.85, "dimensions_of_bonding": 3, "is_polar": false, "nearest_neighbours_Å": {"Y–Ir": 2.86, "Ca–Y": 3.64}, "neighbours": {"Ca": "8 Y at 3.64 to 3.86 Å and 4 Ca (2 at 3.76 and 2 at 3.85 Å)", "Y1": "2 Ir at 2.86 Å (82° apart), 6 Y at 3.47 to 3.81 Å and 3 Ca (1 at 3.64 and 2 at 3.79 Å)", "Y2": "3 Ir at 2.89 Å, 7 Y at 3.40 to 3.76 Å and 3 Ca (2 at 3.76 and 1 at 3.83 Å)", "Y3": "2 Ir at 2.86 Å (82° apart), 9 Y at 3.47 to 3.81 Å and 2 Ca at 3.86 Å", "Ir": "7 Y (4 at 2.86 and 3 at 2.89 Å)"}, "shortest_distances_of_other_pairs_Å": {"Ir–Ir": 3.76}, "lowest_mixture_of_other_formulas": [{"formula": "Y5Ir2", "space_group": "C2/c", "share_of_atoms": 0.7, "formation_energy_eV_per_atom": -0.685, "structure_is_from": "the Materials Project"}, {"formula": "Ca", "share_of_atoms": 0.2}, {"formula": "Y", "share_of_atoms": 0.1}], "energy_above_that_mixture_meV_per_atom": 48}, "structure": {"cell": {"a": 9.053, "b": 3.758, "c": 9.273, "beta": 104.63}, "sites": [["Ca", "2e", 0.0243, 0.25, 0.1855], ["Y", "2e", 0.1998, 0.25, 0.5844], ["Y", "2e", 0.3394, 0.25, 0.9764], ["Y", "2e", 0.5958, 0.25, 0.6658], ["Ir", "2e", 0.5962, 0.25, 0.2359]], "relaxed_in": "r²SCAN", "before_relaxation": {"source": "a calculated one from the Open Quantum Materials Database", "space_group": "P2_1/m", "cell": {"a": 8.938, "b": 3.774, "c": 9.185, "beta": 104.3}, "sites": [["Ca", "2e", 0.0238, 0.25, 0.1863], ["Y", "2e", 0.1989, 0.25, 0.5845], ["Y", "2e", 0.3374, 0.25, 0.9782], ["Y", "2e", 0.5988, 0.25, 0.663], ["Ir", "2e", 0.5956, 0.25, 0.2366]]}}, "notes_on_the_results": {"notes": ["A rougher run with slight opposed spins ended close enough in energy to parallel spins that those may not be the lowest, so the kind of order isn't decided.", "DFT often gives a metal weak moments that the real one lacks, so this one's may not be real."]}, "run_times": {"relaxation_and_ground_state": ["The learned potential PET-MAD, first guess at the structure, which DFT may not use (10 atoms): 13 s on 4 vCPUs (AMD EPYC).", "r²SCAN single point, 2 runs (10 atoms): 16 s (100 k-points, light settings) and 37 s (36 k-points, spin-polarised) on 4 vCPUs (AMD EPYC).", "r²SCAN single point, 10 runs (10 atoms): from 15 s (100 k-points, spin-polarised, light settings) to 59 s (330 k-points, spin-polarised) on 16 vCPUs (AMD EPYC), summing to 4.0 min.", "r²SCAN relaxation, 2 runs (10 atoms, 120 k-points): 16 s (5 steps) and 63 s (spin-polarised, 6 steps) on 16 vCPUs (AMD EPYC).", "r²SCAN single point with band energies (10 atoms, 330 k-points, bands at 234 k-points, spin-polarised): 85 s on 16 vCPUs (AMD EPYC).", "r²SCAN single point with density of states (10 atoms, 70 k-points, 560-point k-mesh for the density of states, spin-polarised): 33 s on 16 vCPUs (AMD EPYC).", "r²SCAN+SOC single point with density of states (10 atoms, 70 k-points, 560-point k-mesh for the density of states): 1.8 min on 16 vCPUs (AMD EPYC).", "Together these used 2.5 vCPU-hours."]}}